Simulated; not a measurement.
{"formula": "Pd2CuZn", "space_group": "Fm-3m", "property": "orbital make-up of the electronic states", "method": {"name": "r²SCAN, with Löwdin's projections of the states", "program": "our DFT code", "known_error": "In our tests on 61 crystals, our DFT code and VASP agreed within 0.05 eV on a centre and 1 point on a share nine times in ten, but another choice of orbitals often changes a share by 10 to 60% of itself, and typically moves a centre by 0.1 eV, or by 0.3 for an early metal's d and 0.7 for a metal's p."}, "notes": ["Our DFT code projects the states on free atoms' orbitals, made orthogonal by Löwdin's method, and our own script averages over energy, so counts and shares are approximate.", "A shell's centre is the mean energy of the middle 80% of its filled states, over all its element's atoms, and its marks are the means around their 10% and 90% points. Its count includes its share of the bonds, so a formally empty shell has one too.", "In our tests against measurement (in arXiv:1505.05245 and arXiv:2007.11150), r²SCAN put the d states of Zn and Cd 1.6 to 3.2 eV too high.", "Energies are from the Fermi level, and states are counted down to −12 eV, or −17 for Zn 3d. A shell may have gaps between its marks, so its centre is a mean and needn't be a level. Weight in a distant band can pull a mark far out, and the centre too.", "Densities of states are of both spins, and are converged to about 5%, except beside narrow peaks and in dips. Those at the Fermi level are averaged over about 0.1 eV, so beside a steep edge they take in its tail."], "caution": "Some of these results are doubtful; see the notes after them.", "values": {"filled_shells": {"Pd 4d": {"electrons_per_atom": 9.5, "centre_eV": -3.08, "lower_mark_eV": -5.1, "upper_mark_eV": -1.3}, "Cu 3d": {"electrons_per_atom": 9.8, "centre_eV": -2.34, "lower_mark_eV": -4.0, "upper_mark_eV": -1.2}, "Zn 3d": {"electrons_per_atom": 10.0, "centre_eV": -7.27, "lower_mark_eV": -7.4, "upper_mark_eV": -6.4}}, "states_at_the_fermi_level_per_eV_per_atom": 0.16, "mean_states_per_eV_per_atom_in_ranges_from_the_fermi_level": {"−1.5 to 0 eV": 0.86, "−0.3 to 0 eV": 0.17, "0 to 0.3 eV": 0.16, "0 to 1.5 eV": 0.29}, "shares_at_the_fermi_level_percent": {"Pd 4d": 26, "Cu 3d": 15, "Zn 3d": 1, "the rest": 58}, "states_at_the_fermi_level_per_eV_per_atom_of_its_element": {"Pd 4d": 0.081, "Cu 3d": 0.095, "Zn 3d": 0.006}}, "structure": {"cell": {"a": 6.001}, "sites": [["Pd", "8c", 0.25, 0.25, 0.25], ["Cu", "4a", 0, 0, 0], ["Zn", "4b", 0.5, 0.5, 0.5]], "relaxed_in": "r²SCAN", "starting_structure": "a calculated one from the Open Quantum Materials Database"}, "ground_state": {"method": "r²SCAN", "program": "our DFT code", "energy_above_hull_meV_per_atom": 0, "magnetic_order": "none"}, "notes_on_the_results": {"notes": ["Within 1.5 eV of the Fermi level the density of states, per eV and atom and averaged over about 0.1 eV, is highest (2.51) at −1.20 eV. It stays above half of that from −1.43 to −1.02 eV. Within 1.5 eV of the Fermi level it is lowest (0.15) at +0.10 eV.", "The rest of the states lies in shells that aren't named, such as most elements' outer s, or in no orbital, as between the atoms. At the Fermi level it is so large that the named shells are a poor description. Most metals' empty p shells aren't projected on, so their neighbours' counts and shares take in part of that weight."]}, "run_times": {"this_property": ["Our DFT code, r²SCAN single point with density of states (4 atoms, 10×10×10 k-mesh, 19×19×19 k-mesh for the density of states): 12 s on 4 vCPUs (AMD EPYC)."]}}